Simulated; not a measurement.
{"formula": "ZnScInS4", "space_group": "Imma", "property": "electronic permittivity and Born charges", "method": {"name": "HSE06 perturbation theory, with the ions held, on the structure from r²SCAN", "program": "dft", "known_error": "In our tests of HSE06 on 19 crystals without moments, the electronic permittivity was typically 2% from the measured one, and at worst 35% too low."}, "notes": ["The indices and the reflectance, at normal incidence, hold well below the gap and above the vibrations, and the polarisability is by Clausius and Mossotti's relation. A single permittivity is a mean over directions, and the single index and the reflectance follow from the mean electronic permittivity. The principal indices are listed lowest first, and the birefringence is their spread.", "Tensors have x along a and y in the plane of a and b, and a Born tensor is that of the atom at its site's listed position, with a row for each direction of the field. An element's sites are numbered in the structure's order.", "The structure's stability wasn't tested in HSE06.", "The remaining notes are on the crystal's structure and ground state.", "The gap in r²SCAN is typically 20 to 30% too narrow, by our tests."], "caution": "Some of these results are doubtful; see the notes after them.", "values": {"electronic_permittivity": 6.22, "refractive_index": 2.49, "principal_refractive_indices": [2.486, 2.492, 2.506], "birefringence": 0.019, "reflectance_below_the_gap": 0.183, "electronic_polarisability_Å3_per_formula_unit": 22.4, "electronic_permittivity_tensor": [[6.28, 0, 0], [0, 6.21, 0], [0, 0, 6.18]], "born_charges_e": [{"site": "Zn", "mean": 2.53, "tensor": [[2.5, 0, 0], [0, 2.59, 0], [0, 0, 2.5]]}, {"site": "Sc", "mean": 3.62, "tensor": [[4.15, 0, 0.55], [0, 3.09, 0], [0.52, 0, 3.62]]}, {"site": "In", "mean": 3.48, "tensor": [[3.09, 0, 0], [0, 3.81, 0.66], [0, 0.57, 3.54]]}, {"site": "S1", "mean": -2.44, "tensor": [[-2.32, 0, 0], [0, -2.74, 0.29], [0, 0.41, -2.28]]}, {"site": "S2", "mean": -2.37, "tensor": [[-2.56, 0, 0.45], [0, -2.01, 0], [0.34, 0, -2.55]]}]}, "structure": {"cell": {"a": 7.419, "b": 7.496, "c": 10.636}, "sites": [["Zn", "4e", 0, 0.25, 0.6273], ["Sc", "4c", 0.25, 0.25, 0.25], ["In", "4a", 0, 0, 0], ["S", "8h", 0, 0.0109, 0.2492], ["S", "8i", 0.2438, 0.25, 0.0062]], "relaxed_in": "r²SCAN", "starting_structure": "a calculated one from the Alexandria database"}, "ground_state": {"method": "r²SCAN", "program": "dft", "energy_above_hull_meV_per_atom": 20, "magnetic_order": "none"}, "notes_on_the_results": {"notes": ["Those differ slightly, which adds to the error of any difference between the runs, and can by itself fail a check.", "The field's first k-mesh was too coarse, so HSE06's response is from a finer one."]}, "run_times": {"this_property": ["HSE06 single point (14 atoms, 16 k-points): 7 s on 16 vCPUs (AMD EPYC).", "HSE06 DFPT permittivity and Born charges with their ground state (14 atoms, 16 k-points): 8.9 min on 16 vCPUs (Intel Xeon).", "r²SCAN DFPT permittivity and Born charges with their ground state (14 atoms, 16 k-points): 3.1 min on 4 vCPUs (Intel Xeon).", "r²SCAN DFPT permittivity and Born charges with their ground state (14 atoms, 48 k-points, 5×5×5 k-mesh for the density and further k-points of its own for the field's response): 45 s on 16 vCPUs (AMD EPYC).", "HSE06 DFPT permittivity and Born charges with their ground state (14 atoms, 4×4×4 k-mesh, further k-points of its own for the field's response): 3.8 min on 32 vCPUs (Intel Xeon).", "Together these used 4.8 vCPU-hours."]}}